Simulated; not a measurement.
{"formula": "Pb5ZrTi4O15", "space_group": "Cmm2", "property": "elastic stiffness", "method": {"name": "r²SCAN, from the stresses under strains of about 1% with the atoms relaxed, at 0 K", "program": "dft", "known_error": "In our tests of r²SCAN on semiconductors and insulators without moments, the bulk modulus was typically 6% from the measured one (167 crystals), and the shear modulus 4%, mostly too high (57)."}, "notes": ["The constants are the independent ones, in Voigt's notation, with x along a and y in the plane of a and b.", "The first three moduli are a polycrystal's, as Hill's means of Reuss's and Voigt's bounds, and they give the sound speeds and the Debye temperature. The hydrostatic bulk modulus is a single crystal's, in the limit of zero pressure. The minimum conductivity is Cahill's estimate of what vibrations alone would carry in the same solid fully disordered, at high temperature, and isn't the crystal's.", "An elastically stable crystal can still have unstable vibrations.", "The values leave out spin–orbit coupling.", "The remaining notes are on the crystal's structure and ground state.", "The gap in r²SCAN is typically 20 to 30% too narrow, by our tests."], "caution": "Some of these results are doubtful; see the notes after them.", "structure": {"cell": {"a": 5.526, "b": 27.645, "c": 4.381}, "sites": [["Pb", "2a", 0, 0, 0], ["Pb", "4e", 0, 0.2004, -0.0056], ["Pb", "4e", 0, 0.3974, 0.9962], ["Zr", "2b", 0, 0.5, 0.4433], ["Ti", "4e", 0, 0.1025, 0.4478], ["Ti", "4e", 0, 0.2991, 0.4461], ["O", "2b", 0, 0.5, 0.8924], ["O", "4c", 0.25, 0.25, 0.3507], ["O", "4e", 0, 0.103, 0.8459], ["O", "4e", 0, 0.2997, 0.8443], ["O", "8f", 0.2403, 0.0529, 0.3517], ["O", "8f", 0.2484, 0.3485, 0.3477]], "relaxed_in": "r²SCAN", "starting_structure": "a calculated one from the Materials Project"}, "values": {"bulk_modulus_GPa": 83.8, "shear_modulus_GPa": 46.1, "young_modulus_GPa": 117, "poisson_ratio": 0.27, "elastically_stable": true, "elastic_constants_GPa": {"C11": 260, "C12": 65.7, "C13": 73.8, "C22": 261, "C23": 73.8, "C33": 58.8, "C44": 50.9, "C55": 50.6, "C66": 66.2}, "density_g_per_cm3": 7.73, "hydrostatic_bulk_modulus_GPa": 55.7, "bulk_modulus_bounds_GPa": [55.7, 112], "shear_modulus_bounds_GPa": [34.3, 58.0], "universal_anisotropy_index": 4.5, "bulk_over_shear_modulus": 1.82, "young_moduli_along_x_y_z_GPa": [163, 164, 25.4], "linear_compressibilities_along_x_y_z_per_TPa": [-1.82, -1.8, 21.5], "longitudinal_sound_speed_km_per_s": 4.33, "transverse_sound_speed_km_per_s": 2.44, "mean_sound_speed_km_per_s": 2.72, "debye_temperature_K": 341, "minimum_lattice_thermal_conductivity_W_per_m_K": 0.91}, "ground_state": {"method": "r²SCAN", "program": "dft", "energy_above_hull_meV_per_atom": 10, "magnetic_order": "none"}, "notes_on_the_results": {"notes": ["The crystal is so anisotropic that its polycrystal's moduli are only a rough guide."]}, "run_times": {"this_property": ["r²SCAN relaxation in a fixed cell for the elastic constants, 5 runs (25 atoms, 64 k-points): from 35 s (6 steps) to 91 s (7 steps) on 16 vCPUs (AMD EPYC), summing to 4.5 min.", "r²SCAN relaxation in a fixed cell for the elastic constants, 2 runs (25 atoms, 64 k-points): 37 s (3 steps) and 6.0 min (7 steps) on 4 vCPUs.", "Together these used 99 vCPU-minutes."]}}